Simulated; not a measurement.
{"formula": "ZnTe", "space_group": "P6_3mc", "property": "point defect", "of": {"defect": "F on Te's site", "site": ["Te", "2b", "1/3", "2/3", 0.8438]}, "method": {"name": "r²SCAN+rVV10 supercell at one k-point, searched from several starting structures in PBEsol, corrected for its size, and set against HSE06's band edges", "program": "VASP 6.6.1, with our DFT code for the band edges and the permittivity, and pydefect 0.10.1 for the correction"}, "notes": ["Charges from +1 to −1 were calculated, in a supercell of 112 atoms whose images lie 11.4 Å apart. There, at one mean-value k-point, away from Γ, VASP relaxed 13 defect structures with PBEsol, and then, with r²SCAN+rVV10, the best at each charge that the defect held. A relaxation stops, often at its first step in the second functional, once it is predicted to gain under 4 meV more in the first or 8 meV in the second, and that gain is counted. One that runs out of steps may have up to 50 meV left. The size correction (after Kumagai and Oba) uses a static permittivity of 10.2 to 10.3 by axis. Of three sites it is on the one that is lowest at a charge of +1, by 0.03 and 0.04 eV in PBEsol. Its other charges were started only there, and on another site its levels may differ. Of the four sites that Te has, only three were calculated.", "F₂ is taken as no richer than at 1000 K and 1 bar, and all else is at 0 K.", "Only the nearest neighbours are listed, so longer bonds may be left out.", "The remaining notes are on the crystal's structure and ground state.", "A crystal with this formula and space group has been made, but this one began from another, predicted structure, and needn't have the same arrangement of atoms.", "The gap in r²SCAN+rVV10 is typically 20 to 30% too narrow, by our tests.", "With spin–orbit coupling a gap in r²SCAN+rVV10 is usually too narrow, so it needn't be nearer the real one than the gap without."], "caution": "Some of these results are doubtful; see the notes after them.", "values": {"host_band_gap_eV": 2.33, "stable_charges": [1, -1], "transition_levels": [{"charges": "+1/-1", "above_valence_band_eV": 1.21, "below_conduction_band_eV": 1.11}], "formation_energy_with_fermi_level_at_valence_band_top_eV": {"+1": 0.8, "-1": 3.23}, "formation_energy_with_fermi_level_in_mid_gap_eV": 1.96, "growth_for_these_energies": {"favours_the_defect": "most", "chemical_potentials_from_elements_at_0_K_eV": {"F": -3.93, "Te": -1.06}, "in_equilibrium_with": ["elemental Zn", "solid ZnF₂ from the Materials Project"]}}, "structure": {"cell": {"a": 4.297, "c": 28.127}, "sites": [["Zn", "2a", 0, 0, 0], ["Zn", "2b", "1/3", "2/3", 0.1248], ["Zn", "2b", "1/3", "2/3", 0.3752], ["Zn", "2b", "1/3", "2/3", 0.7499], ["Te", "2a", 0, 0, 0.0936], ["Te", "2b", "1/3", "2/3", 0.2184], ["Te", "2b", "1/3", "2/3", 0.4687], ["Te", "2b", "1/3", "2/3", 0.8438]], "relaxed_in": "r²SCAN+rVV10", "starting_structure": "a guess, made by putting other elements into another crystal's structure, and relaxing or resizing it with learned potentials"}, "ground_state": {"method": "r²SCAN+rVV10", "program": "our DFT code", "energy_above_hull_meV_per_atom": 0, "magnetic_order": "none"}, "notes_on_the_results": {"notes": ["Aligned by the mean electrostatic potential, HSE06's valence-band top lies 0.26 eV below r²SCAN+rVV10's, and its conduction-band bottom 0.22 eV above r²SCAN+rVV10's, whose gap is 1.85 eV with the supercell's settings. These values leave out spin–orbit coupling, which narrows the ground state's gap by 0.27 eV. Unless it is said below, a deep level stays put while those edges move, so its depth changes by that edge's shift.", "The level (+1/−1) takes more than one electron at once (negative U), and there the charge 0 lies 0.51 eV higher with its electron self-trapped (and its self-interaction taken out).", "At a charge of +1, it has 2 Zn at 2.01 Å, where Te had 4 Zn at 2.64 Å (of which 2 Zn are now 3.71 to 3.85 Å away), and lies 0.9 Å off the site. At a charge of −1, it has 3 Zn at 2.00 to 2.78 Å, where Te had 4 Zn at 2.64 Å (of which 1 Zn is now 3.19 Å away), and lies 1.1 Å off the site, and one Zn atom has moved 1.3 Å towards the defect's site.", "These further numbers aren't settled. The distortion that traps the electron costs 0.72 eV, so that its light would peak at 1.01 eV.", "With the Fermi level at the valence-band top, the formation energy is 2.52 eV at a charge of 0. By these runs that charge is never stable.", "Another form of this crystal is 1 meV per atom lower, so this one may be unstable to a distortion that this supercell can't hold."], "on_the_method": {"known_error": "Twenty donors' levels were 0.15 eV from measured ones on average, but the seven deeper than 0.1 eV were 0.4 off and the worst 1.4; formation energies were 0.5 eV off for Schottky and Frenkel pairs, nearly all in halides, and a like calculation of neutral oxygen vacancies was 0.8 eV off."}}, "run_times": {"this_property": ["Our DFT code, r²SCAN single point, 2 runs (16 atoms): 14 s (27 k-points) and 42 s (162 k-points) on 4 vCPUs (AMD EPYC).", "Our DFT code, r²SCAN single point with band energies (16 atoms, 27 k-points, bands at 32 k-points): 18 s on 16 vCPUs (AMD EPYC).", "Our DFT code, r²SCAN single point with band energies (16 atoms, 27 k-points, bands at 3 k-points): 12 s on 4 vCPUs (AMD EPYC).", "Our DFT code, HSE06 single point with band energies (16 atoms, 27 k-points, bands at 1 k-point): 2.3 min on 16 vCPUs (Intel Xeon).", "Our DFT code, r²SCAN single point with band energies (16 atoms, 49 k-points, bands at 4 k-points): 15 s on 4 vCPUs (Intel Xeon).", "Our DFT code, r²SCAN DFPT Γ-point phonons, permittivity and Born charges with their ground state (16 atoms, 49 k-points, 200-point k-mesh for the density and further k-points of its own for the field's response): 2.6 min on 16 vCPUs (Intel Xeon).", "pydefect, finite-size charge corrections, 19 runs: 2 to 6 s each on 4 vCPUs (AMD EPYC), summing to 62 s.", "Its runs, timed or not, include those on the perfect crystal, and any on an element, but not those behind its hull of competing phases."]}}